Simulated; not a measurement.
{"formula": "KInP2S7", "space_group": "C2", "property": "band gap under pressure", "method": {"name": "r²SCAN, from cells of slightly less and more volume with the shape and atoms relaxed, at 0 K", "program": "dft", "known_error": "In our tests of r²SCAN on nine mostly stiff crystals without moments, the gap's dE/d ln V was on average 1.0 eV from the measured one and its dE/dP 7 meV per GPa, though a soft crystal's error per GPa can be many times that."}, "notes": ["The remaining notes are on the crystal's structure and ground state.", "The gap in r²SCAN is typically 20 to 30% too narrow, by our tests."], "structure": {"cell": {"a": 8.796, "b": 10.097, "c": 6.415, "beta": 98.08}, "sites": [["K", "2a", 0, 0, 0], ["In", "2b", 0, 0.5846, 0.5], ["P", "4c", 0.2003, 0.2471, 0.586], ["S", "2b", 0, 0.1257, 0.5], ["S", "4c", 0.1493, 0.4095, 0.748], ["S", "4c", 0.1726, 0.6248, 0.2072], ["S", "4c", 0.197, 0.772, 0.6721]], "relaxed_in": "r²SCAN", "starting_structure": "a measured one from the Crystallography Open Database"}, "values": {"gap_slope_with_pressure_meV_per_GPa": null, "gap_slope_with_log_volume_eV": null, "least_direct_gap_slope_with_log_volume_eV": null, "hydrostatic_bulk_modulus_GPa": null}, "ground_state": {"method": "r²SCAN", "program": "dft", "energy_above_hull_meV_per_atom": 0, "band_gap_eV": 2.52, "magnetic_order": "none"}, "notes_on_the_results": {"notes": ["Under pressure the cell's shape doesn't follow smoothly, so the numbers that follow may be far off, and don't count as results. With 2% less and more volume (steps of 0.02 in ln V), and the shape and atoms relaxed, the pressure changes by +0.37 and −0.30 GPa, which is a bulk modulus of 16.6 GPa. Each 1% of volume changes a by 0.15%, b by 0.21% and c by 0.68%, and the angles too. The r²SCAN gap changes by 0 meV when squeezed and by −3 meV when stretched, so dE/d ln V is −0.08 eV and dE/dP is 4.6 meV per GPa. The gap stays direct, so the least direct gap has nearly the same slope."]}, "run_times": {"this_property": ["r²SCAN relaxation in a fixed cell, 9 runs (11 atoms, 150 k-points): from 22 s (6 steps) to 45 s (9 steps) on 16 vCPUs (AMD EPYC), summing to 4.3 min.", "r²SCAN single point with band energies, 3 runs (11 atoms, 36 k-points): from 21 s (bands at 60 k-points) to 23 s (bands at 58 k-points) on 4 vCPUs (AMD EPYC), summing to 67 s.", "Together these used 73 vCPU-minutes."]}}